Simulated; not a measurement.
{"formula": "Al5O6(BO3)", "space_group": "Cmc2_1", "property": "second-order optical susceptibility", "method": {"name": "r²SCAN perturbation theory to third order, for the electrons at low frequency with the ions held", "program": "The DFT code, with our own scripts for the figures over directions", "known_error": "In our tests on 17 crystals with gaps over 1.5 eV in r²SCAN, a main entry was typically 15% from the one measured with infrared light and at worst 3 times it, in NaNO₂, and small entries were far rougher."}, "notes": ["The response has local fields but no excitons, and keeps r²SCAN's own gap, which is about 5.6 eV on its k-mesh, though a mesh can miss the band edges.", "d is half of χ⁽²⁾, in Voigt's notation with x, y and z along a, b and c. Symmetry, and Kleinman's at low frequency, gives the entries that aren't listed, and all change sign in the inverted crystal.", "A powder's d is Kurtz and Perry's root mean square over orientations, which ignores phase matching. The largest d is a size, without its sign.", "Miller's ratio is the powder's d over the cube of the mean linear susceptibility.", "The remaining notes are on the crystal's structure and ground state.", "The gap in r²SCAN is typically 20 to 30% too narrow, by our tests."], "structure": {"cell": {"a": 5.678, "b": 14.997, "c": 7.698}, "sites": [["Al", "4a", 0, 0.0563, 0.0001], ["Al", "4a", 0, 0.2031, 0.3508], ["Al", "4a", 0, 0.2444, 0], ["Al", "8b", 0.248, 0.116, 0.6844], ["B", "4a", 0, 0.4847, 0.4623], ["O", "4a", 0, 0.0456, 0.6115], ["O", "4a", 0, 0.1478, 0.1473], ["O", "4a", 0, 0.1695, 0.8161], ["O", "4a", 0, 0.3088, 0.2489], ["O", "4a", 0, 0.4536, 0.0911], ["O", "8b", 0.2104, 0.4523, 0.398], ["O", "8b", 0.2428, 0.1903, 0.4843]], "relaxed_in": "r²SCAN", "starting_structure": "a calculated one from the Materials Project"}, "values": {"powder_d_pm_per_V": 0.22, "largest_d_with_pump_and_harmonic_polarised_alike_pm_per_V": 0.33, "light_polarised_for_that_d": "at θ = 54° from z and φ = 0° from x", "d_pm_per_V": {"d31": -0.28, "d32": 0.23, "d33": -0.02}, "refractive_indices_for_light_polarised": {"along a": 1.617, "along b": 1.594, "along c": 1.605}, "miller_ratio_pm_per_V": 0.056}, "ground_state": {"method": "r²SCAN", "program": "dft", "energy_above_hull_meV_per_atom": 0, "magnetic_order": "none"}, "run_times": {"this_property": ["r²SCAN DFPT Raman tensors and χ⁽²⁾ with their ground state (30 atoms, 18 k-points, 48-point k-mesh for the density and further k-points of its own for the field's response): 54 s on 16 vCPUs (AMD EPYC)."]}}